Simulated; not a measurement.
{"formula": "CeCu2Se3", "space_group": "P2_1/m", "property": "orbital make-up of the electronic states", "method": {"name": "r²SCAN+rVV10, with Löwdin's projections of the states", "program": "our DFT code", "known_error": "In our tests on 61 crystals, our DFT code and VASP agreed within 0.05 eV on a centre and 1 point on a share nine times in ten, but another choice of orbitals often changes a share by 10 to 60% of itself, and typically moves a centre by 0.1 eV, or by 0.3 for an early metal's d and 0.7 for a metal's p."}, "notes": ["Our DFT code projects the states on free atoms' orbitals, made orthogonal by Löwdin's method, and our own script averages over energy, so counts and shares are approximate.", "A shell's centre is the mean energy of the middle 80% of its filled states, over all its element's atoms, and its marks are the means around their 10% and 90% points. Its count includes its share of the bonds, so a formally empty shell has one too.", "Energies are from the valence-band top, and states are counted down to −12 eV, or −17 for Ce 5d and Se 4p. A shell may have gaps between its marks, so its centre is a mean and needn't be a level. Weight in a distant band can pull a mark far out, and the centre too.", "The shares of the highest filled and the lowest empty state are means over any states that are degenerate with them. Those within 0.3 eV can differ, since a flatter band nearby can outweigh that state.", "The rest of the states lies in shells that aren't named, such as most elements' outer s, or in no orbital, as between the atoms. Most metals' empty p shells aren't projected on, so their neighbours' counts and shares take in part of that weight.", "The d shell of Ce is wide enough to take in part of the neighbours' states, so its weight in the filled states can be too high.", "These states are calculated without spin–orbit coupling, which would split Ce 4f and Se 4p.", "The remaining notes are on the crystal's structure and ground state.", "r²SCAN leaves the 4f electron of trivalent Ce at the Fermi level, which can make an insulator a metal. A partly filled 4f shell has several states in r²SCAN, and a calculation can end in one that is up to 0.1 eV per atom above the lowest.", "r²SCAN+rVV10 puts Cu's and Ag's filled d levels too high, so such a compound's gap is typically 0.6 to 1.1 eV too narrow, and can close."], "structure": {"cell": {"a": 6.819, "b": 4.045, "c": 9.878, "beta": 100.51}, "sites": [["Ce", "2e", 0.1688, 0.25, 0.1836], ["Cu", "2e", 0.2093, 0.25, 0.8493], ["Cu", "2e", 0.5859, 0.25, 0.582], ["Se", "2e", 0.5546, 0.25, 0.3319], ["Se", "2e", 0.7507, 0.25, 0.0176], ["Se", "2e", 0.9538, 0.25, 0.6508]], "relaxed_in": "r²SCAN+rVV10", "starting_structure": "a calculated one from the Alexandria database"}, "values": {"filled_shells": {"Ce 5d": {"electrons_per_atom": 2.3, "centre_eV": null, "lower_mark_eV": null, "upper_mark_eV": -1.3}, "Ce 4f": {"electrons_per_atom": 1.1, "centre_eV": -1.22, "lower_mark_eV": -3.1, "upper_mark_eV": -0.4}, "Cu 3d": {"electrons_per_atom": 9.7, "centre_eV": -2.54, "lower_mark_eV": -4.0, "upper_mark_eV": -1.3}, "Se 4p": {"electrons_per_atom": 4.6, "centre_eV": -3.22, "lower_mark_eV": -5.2, "upper_mark_eV": -1.0}}, "shares_within_0.3_eV_of_the_valence_band_top_percent": {"Se 4p": 40, "Cu 3d": 34, "Ce 4f": 20, "Ce 5d": 4, "the rest": 2}, "shares_within_0.3_eV_of_the_conduction_band_bottom_percent": {"Ce 4f": 95, "Se 4p": 2, "Ce 5d": 1, "Cu 3d": 1, "the rest": 1}, "shares_of_the_highest_filled_state_percent": {"Se 4p": 42, "Cu 3d": 34, "Ce 4f": 19, "Ce 5d": 4, "the rest": 1}, "shares_of_the_lowest_empty_state_percent": {"Ce 4f": 93, "Cu 3d": 2, "Se 4p": 2, "Ce 5d": 1, "the rest": 2}}, "ground_state": {"method": "r²SCAN+rVV10", "program": "our DFT code", "energy_above_hull_meV_per_atom": 109, "magnetic_order": "none"}, "notes_on_the_results": {"notes": ["Part of Ce 5d lies far down, among the s bands, which pull its lower mark down to −11.6 eV, and can pull its centre too, which comes out at −3.93 eV, so neither is given as a value."]}, "run_times": {"this_property": ["Our DFT code, r²SCAN+rVV10 single point with density of states (12 atoms, 105 k-points, 756-point k-mesh for the density of states): 69 s on 16 vCPUs (Intel Xeon)."]}}